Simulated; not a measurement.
{"formula": "CaFe3F9", "space_group": "P2_1/m", "property": "magnetic ordering temperature, exchange couplings and magnons", "method": {"name": "r²SCAN+U (U = 2.5 eV on Fe) fit to collinear orders' energies, with a classical Monte Carlo", "program": "The DFT code and UppASD 6.0.2", "known_error": "On oxides and fluorides with a U it was mostly too low, and came within a quarter of the measured ordering temperature for 7 of 9 in our first test but only 1 of 11 in a second, where it gave 0.1 to 2 times the measured one, and it was far too high for a ferromagnetic iodide."}, "notes": ["The couplings are from the energies of collinear orders, with the relaxed crystal held. 24 runs were made, in cells of up to 52 atoms. The k-meshes have 12 to 24 points.", "The magnons are from linear spin-wave theory without anisotropy.", "The Curie–Weiss temperature is much rougher than an ordering temperature, and can have the wrong sign where couplings compete.", "A coupling's neighbours are the number of such pairs that an atom of its first site has, on average.", "With a U the couplings and magnons may still be too strong. Classical spins order too low, which can hide that in the temperature.", "An element's sites are numbered as they come in the structure.", "The remaining notes are on the crystal's structure and ground state.", "In our tests on five chlorides and bromides, the gap in r²SCAN with a U was up to 1.5 eV too narrow. We have tested no fluoride, whose gap may be several eV too narrow.", "r²SCAN+U can choose the wrong magnetic order, or give one to a crystal that really has none."], "structure": {"cell": {"a": 5.418, "b": 7.472, "c": 8.235, "beta": 94.02}, "sites": [["Ca", "2e", 0.0333, 0.25, 0.4271], ["Fe", "2a", 0, 0, 0], ["Fe", "4f", 0.4662, 0.0071, 0.6952], ["F", "2e", 0.0962, 0.25, 0.9738], ["F", "2e", 0.3123, 0.25, 0.649], ["F", "2e", 0.4016, 0.25, 0.3067], ["F", "4f", 0.1255, 0.5629, 0.789], ["F", "4f", 0.2481, 0.5481, 0.4738], ["F", "4f", 0.3149, 0.5509, 0.1076]], "relaxed_in": "r²SCAN+U (U = 2.5 eV on Fe)", "starting_structure": "a calculated one from the Alexandria database"}, "values": {"neel_temperature_K": 84, "mean_field_temperature_K": 213, "curie_weiss_temperature_K": -184, "model_keeps_the_order": true, "magnon_bandwidth_meV": 30, "fastest_magnon_speed_km_per_s": 6.0, "slowest_magnon_speed_km_per_s": 1.9, "mean_spins_with_what_they_induce_μB": {"Fe1": 5.0, "Fe2": 4.0}, "chief_couplings": [{"pair": "Fe2–Fe2", "distance_Å": 3.26, "neighbours": 1, "spins": "parallel", "J_meV": 0.9}, {"pair": "Fe2–Fe2", "distance_Å": 3.63, "neighbours": 1, "spins": "opposed", "J_meV": -3.7}, {"pair": "Fe2–Fe2", "distance_Å": 3.84, "neighbours": 1, "spins": "opposed", "J_meV": -3.9}, {"pair": "Fe2–Fe2", "distance_Å": 5.8, "neighbours": 1, "spins": "parallel", "J_meV": -0.18}, {"pair": "Fe1–Fe2", "distance_Å": 3.69, "neighbours": 2, "spins": "opposed", "J_meV": -15.4}, {"pair": "Fe1–Fe2", "distance_Å": 3.69, "neighbours": 2, "spins": "opposed", "J_meV": -2.7}, {"pair": "Fe1–Fe2", "distance_Å": 5.22, "neighbours": 2, "spins": "parallel", "J_meV": -0.1}, {"pair": "Fe1–Fe2", "distance_Å": 5.29, "neighbours": 2, "spins": "parallel", "J_meV": -0.17}, {"pair": "Fe1–Fe2", "distance_Å": 5.29, "neighbours": 2, "spins": "parallel", "J_meV": -0.08}, {"pair": "Fe1–Fe2", "distance_Å": 6.09, "neighbours": 2, "spins": "opposed", "J_meV": 0.08}, {"pair": "Fe1–Fe1", "distance_Å": 3.74, "neighbours": 2, "spins": "opposed", "J_meV": -20.6}, {"pair": "Fe1–Fe1", "distance_Å": 5.42, "neighbours": 2, "spins": "parallel", "J_meV": 0.29}]}, "ground_state": {"method": "r²SCAN+U", "program": "dft", "energy_above_hull_meV_per_atom": 22, "magnetic_order": "antiferromagnetic"}, "notes_on_the_results": {"notes": ["They are fitted to E = −Σ J e·e over pairs of unit vectors, so a positive J favours parallel spins. There are 16 couplings, out to 6.1 Å, which take in those of longer bonds. Of the couplings, 4 are too small to tell from none, and taken as none. The fit misses the energies by 0.06 meV per spin, where those energies span 43 meV per spin.", "All of one atom's couplings add up to: Fe1 +77.1, Fe2 +26.1 meV. In such a sum each counts as positive where it favours this order. In the model, parallel spins lie 43 meV per spin above this order, with the structure held.", "In the model this order is stable against every small turn, so no spiral, canting or other order lies lower.", "With the same couplings, quantum spins that all had one S would have mean-field and Curie–Weiss temperatures (S + 1)/S times as large as these classical ones. But the model's moments differ in size, and if the real spins do too, no such factor holds."]}, "run_times": {"this_property": ["r²SCAN+U single point, 21 runs (spin-polarised): from 12 s (26 atoms, 24 k-points) to 56 s (52 atoms, 16 k-points) on 16 vCPUs (AMD EPYC), summing to 9.2 min.", "r²SCAN+U single point, 3 runs (26 atoms, 24 k-points, spin-polarised): 30 to 47 s each on 4 vCPUs (AMD EPYC), summing to 1.8 min.", "UppASD, classical Heisenberg Monte Carlo temperature scan with the model's ground state and spin waves (6 spins and 36 couplings per cell, supercells of some thousands of spins): 25 s on 16 vCPUs (AMD EPYC).", "Together these used 2.7 vCPU-hours."]}}